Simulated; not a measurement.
{"formula": "Ca2SnGe", "space_group": "Amm2", "property": "Bader charges", "method": {"name": "r²SCAN, with Bader's analysis of the density", "program": "our DFT code", "known_error": "In our tests on over 100 crystals, our DFT code's and VASP's mean charges of an element differed by 0.01 e in the median, and by about 0.3 e at most, in perchlorates, where our DFT code's match a calculation with all the electrons."}, "notes": ["A Bader charge is not an oxidation state: in a salt it's usually smaller, and in an alloy it also counts how the atoms share the space.", "Our own script averages the atoms' charges, and gives any maximum of the density on a bond between two like atoms of a non-metal or metalloid to those atoms.", "Electrons between the atoms, as in an electride, count as an atom's unless the density has a maximum there.", "The values leave out spin–orbit coupling."], "values": {"mean_charges_e": {"Ca": 1.35, "Sn": -1.26, "Ge": -1.45}, "mean_basin_volumes_Å3": {"Ca": 15.7, "Sn": 41.0, "Ge": 37.6}}, "structure": {"cell": {"a": 4.181, "b": 4.709, "c": 11.179}, "sites": [["Ca", "2a", 0, 0, 0], ["Ca", "2b", 0.5, 0, 0.2723], ["Sn", "2a", 0, 0, 0.7106], ["Ge", "2b", 0.5, 0, 0.5499]], "relaxed_in": "r²SCAN", "starting_structure": "a calculated one from the Open Quantum Materials Database"}, "ground_state": {"method": "r²SCAN", "program": "our DFT code", "energy_above_hull_meV_per_atom": 22, "magnetic_order": "none"}, "notes_on_the_results": {"notes": ["The remaining notes are on the crystal's structure and ground state.", "Another structure of this formula, one from Alexandria in space group P2_1/m, lies 5 meV per atom below the crystal."]}, "run_times": {"this_property": ["Our DFT code, r²SCAN single point with Bader charges (4 atoms, 1,920 k-points): 35 s on 4 vCPUs (AMD EPYC)."]}}